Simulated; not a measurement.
{"formula": "CaRh4In8", "space_group": "I4/mmm", "property": "Bader charges", "method": {"name": "r²SCAN, with Bader's analysis of the density", "program": "our DFT code", "known_error": "In our tests on over 100 crystals, our DFT code's and VASP's mean charges of an element differed by 0.01 e in the median, and by about 0.3 e at most, in perchlorates, where our DFT code's match a calculation with all the electrons."}, "notes": ["A Bader charge is not an oxidation state: in a salt it's usually smaller, and in an alloy it also counts how the atoms share the space.", "Our own script averages the atoms' charges, and gives any maximum of the density on a bond between two like atoms of a non-metal or metalloid to those atoms.", "Electrons between the atoms, as in an electride, count as an atom's unless the density has a maximum there."], "structure": {"cell": {"a": 9.379, "c": 5.836}, "sites": [["Ca", "2a", 0, 0, 0], ["Rh", "8f", 0.25, 0.25, 0.25], ["In", "8i", 0.3323, 0, 0], ["In", "8j", 0.2758, 0.5, 0]], "relaxed_in": "r²SCAN", "starting_structure": "a calculated one from the Alexandria database"}, "values": {"mean_charges_e": {"Ca": 1.39, "Rh": -0.82, "In": 0.24}, "mean_basin_volumes_Å3": {"Ca": 14.4, "Rh": 20.2, "In": 20.2}}, "ground_state": {"method": "r²SCAN", "program": "our DFT code", "energy_above_hull_meV_per_atom": 57, "magnetic_order": "none"}, "run_times": {"this_property": ["Our DFT code, r²SCAN single point with Bader charges (13 atoms, 360 k-points): 55 s on 4 vCPUs (Intel Xeon)."]}}